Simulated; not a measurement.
{"formula": "RbSr2RuO5", "space_group": "Immm", "property": "Mössbauer parameters", "of": {"nucleus": "99Ru"}, "method": {"name": "r²SCAN", "program": "dft", "known_error": "In our tests its isomer shifts missed 11 measured ones by 0.06 mm/s on average, of a range of 1.9."}, "notes": ["The parameters are for atoms at rest. Velocities are for the γ ray of 89.4 keV. The coupling is eQVzz, for the excited level's tabulated quadrupole moment Q of +231 mb (Stone, IAEA, INDC(NDS)-0833, 2021).", "The hyperfine field rests on the calculated magnetic order, leaves out its orbital and dipolar parts, which can be as large, and isn't given as a value. In our tests on two oxides, with parallel spins, it was 0.9 and 2.9 times the measured one.", "The isomer shift is against Ru metal, from the density at the nucleus by a straight line that is fitted to the measured shifts of 11 sites. Four of those are complex ions, which we calculated in salts of our own choice. We haven't compared this nucleus's calculated couplings with measured ones.", "The gradients are those of the magnetic state, whose order, uneven filling of the orbitals or slight distortion can give a site a gradient or an asymmetry that the structure's symmetry forbids.", "The gradient at Ru depends on how its open d shell is filled, which spin–orbit coupling, left out here, can change. In our tests on four salts of Fe with nearly degenerate d orbitals, the splittings were mostly 1.6 to 3 times too large.", "The remaining notes are on the crystal's structure and ground state.", "r²SCAN can choose the wrong magnetic order, or give one to a crystal that really has none."], "caution": "The crystal's structure or ground state is in some doubt; see the notes after the results.", "values": {"sites": {"Ru": {"isomer_shift_mm_per_s": 0.0, "quadrupole_coupling_mm_per_s": 0.74, "Vzz_1e21_V_per_m2": 9.59, "asymmetry": 0.3, "Vzz_axis": "along a (towards a neighbouring O)", "contact_hyperfine_field_T": null}}}, "structure": {"cell": {"a": 3.913, "b": 6.23, "c": 11.347}, "sites": [["Rb", "2a", 0, 0, 0], ["Sr", "4j", 0.5, 0, 0.2789], ["Ru", "2c", 0.5, 0.5, 0], ["O", "2d", 0.5, 0, 0.5], ["O", "8l", 0, 0.2135, 0.3714]], "relaxed_in": "r²SCAN", "starting_structure": "a calculated one from the Alexandria database"}, "ground_state": {"method": "r²SCAN", "program": "dft", "energy_above_hull_meV_per_atom": 0, "magnetic_order": "antiferromagnetic"}, "notes_on_the_results": {"notes": ["At Ru the calculation gives a contact hyperfine field of size 44.3 T.", "By Löwdin's projections, Ru's d orbitals hold 6.00 electrons, and dxy + dx²−y² − (dxz + dyz)/2 − dz² is +0.09, with z along the axis of Vzz. These counts move charge from anions to cations, so they compare only between sites with like neighbours, and to about 0.03 electron. A positive imbalance makes Vzz more positive, but uneven p orbitals, which aren't counted, often outweigh it.", "The remaining notes are on the crystal's structure and ground state.", "Without a U, the gap in r²SCAN of a compound with moments on an open d shell can be several times too narrow.", "The ground state leaves out spin–orbit coupling, which is strong on Ru, and can change or remove the moments, and with them the order and any gap."]}, "run_times": {"this_property": ["r²SCAN single point with electric field gradients (18 atoms, 150 k-points, spin-polarised): 8 s on 16 vCPUs (AMD EPYC).", "r²SCAN single point (18 atoms, 150 k-points, spin-polarised): 21 s on 16 vCPUs (Intel Xeon).", "Together these used 7.7 vCPU-minutes."]}}